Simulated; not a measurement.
{"formula": "NiSe2", "space_group": "Pa-3", "property": "relaxed structure and ground state", "method": {"name": "B3LYP", "program": "dft", "in_general": "The crystal is relaxed with density functional theory in a plane-wave PAW code, using B3LYP, a hybrid functional that was fitted to molecules, with a fifth of exact exchange, with spin. DFT starts from a learned potential's guess (PET-MAD or PET-OMat) where that lies near the starting structure, and from the starting structure too where the guess goes far. A few collinear magnetic orders are tried wherever a moment survives, and the relaxation keeps the starting symmetry unless such an order lowers it. All this is at 0 K, for perfectly ordered crystals, without zero-point energy, spin–orbit coupling, a Hubbard U or long-range dispersion forces. Here r²SCAN relaxes each crystal first and searches its magnetic orders. B3LYP then relaxes it again on a coarser k-mesh, and its energy is corrected to the usual mesh by the change that r²SCAN shows between the two. In HSE06, where we tested it, that leaves an error of about 2 meV per atom in an insulator, and up to 20 in a metal. Where both functionals give a crystal no moments and a gap of over 0.15 eV, and r²SCAN shows that the coarser mesh displaces its structure, that is corrected in the same way.", "caveats": ["Elemental Ni's magnetic order and energy are in doubt, since its d orbitals have several states. In our tests in HSE06, a ferromagnet of lower symmetry lay 0.05 eV per atom below the cubic one that was compared."]}, "notes": ["Elemental Ni's magnetic order and energy are in doubt, since its d orbitals have several states. In our tests in HSE06, a ferromagnet of lower symmetry lay 0.05 eV per atom below the cubic one that was compared."], "caution": "Some of these results are doubtful; see the notes after them.", "values": {"volume_Å3_per_atom": 19.99, "density_g_per_cm3": 6.0, "formation_energy_eV_per_atom": -0.413, "band_gap_eV": 1.89, "least_direct_gap_eV": 2.09, "magnetic_order": "antiferromagnetic", "net_spin_moment_μB_per_formula_unit": 0.0, "largest_atomic_spin_moment_μB": 1.43}, "structure": {"cell": {"a": 6.213}, "sites": [["Ni", "4a", 0, 0, 0], ["Se", "8c", 0.3893, 0.3893, 0.3893]], "relaxed_in": "B3LYP", "starting_structure": "a measured one from the Crystallography Open Database", "before_relaxation": {"space_group": "Pa-3", "cell": {"a": 5.961}, "sites": [["Ni", "4a", 0, 0, 0], ["Se", "8c", 0.38, 0.38, 0.38]]}}, "measured": ["Measured at an unlisted temperature: a = 5.961 Å (Adachi et al., Journal of the Physical Society of Japan 26, 631, 1969; COD 1537617). The relaxed volume is 13.2% larger. In the measured cell, the relaxed fractional coordinates put every atom within 0.10 Å of its measured place."], "notes_on_the_results": {"notes": ["Relaxed NiSe₂: space group Pa-3, 12 atoms in the primitive cell, 19.99 Å³ per atom, 6.00 g/cm³", "Neighbours: Ni has 6 Se at 2.61 Å [NiSe₆ octahedron, angles 86 to 94°]. Se has 1 Se at 2.38 Å and 3 Ni at 2.61 Å.", "Formation energy: −0.413 eV per atom, from ferromagnetic fcc Ni (space group Fm-3m) and trigonal Se (space group P3_121).", "Magnetism: antiferromagnetic, with no net moment. Spins are opposed in 2/3 of the Ni–Ni pairs at 4.39 Å and in 1/3 at 6.21 Å. The moments within atomic spheres, whose radii are about 0.4 of each atom's shortest bond and so grow with it, are Ni ±1.43, Se ±0.04 μB. r²SCAN searched the magnetic orders from eight collinear starts, and its best with opposed spins was then relaxed in B3LYP, as were parallel spins. In B3LYP it lies 77 meV per Ni below them. In r²SCAN itself, the best order with opposed spins lies 122 meV per Ni below parallel spins.", "This order shifts atoms by up to 0.01 Å, which is averaged out in the structure above. Before that averaging, Ni has 6 Se (2 at 2.59, 2 at 2.61 and 2 at 2.62 Å).", "r²SCAN had relaxed the crystal to 18.31 Å³ per atom.", "In our tests HSE06 gave gaps of over 1 eV to several magnetic chalcogenides of V to Ni that may really be metals. So this one's gap may be false too, and its energy and structure are less sure than usual.", "Band gap (B3LYP): 1.89 eV, indirect. The least direct gap is 2.09 eV. That is in the zone of the magnetic cell, which is twice as large as the crystal's primitive cell and folds its bands. On this structure r²SCAN's gap is 0.55 eV, and its least direct gap is 0.83 eV."], "on_the_method": {"caveats": ["In our tests HSE06 gave gaps of over 1 eV to several magnetic chalcogenides of V to Ni that may really be metals. So this one's gap may be false too, and its energy and structure are less sure than usual."]}}, "run_times": {"this_calculation": ["r²SCAN single point, 7 runs: from 8 s (12 atoms, 128 k-points, light settings) to 47 s (24 atoms, 16 k-points, spin-polarised) on 4 vCPUs (Intel Xeon), summing to 2.4 min.", "r²SCAN single point, 12 runs (spin-polarised): from 11 s (12 atoms, 128 k-points, light settings) to 86 s (24 atoms, 216 k-points) on 16 vCPUs, summing to 6.7 min.", "r²SCAN relaxation, 4 runs (spin-polarised): from 11 s to 68 s (both of those: 12 atoms, 250 k-points, 5 steps) on 16 vCPUs, summing to 2.4 min.", "B3LYP single point (24 atoms, 16 k-points, spin-polarised): 91 s on 32 vCPUs (Intel Xeon).", "B3LYP single point, 2 runs (spin-polarised): 58 s (12 atoms, 32 k-points) and 2.3 min (24 atoms, 18 k-points) on 16 vCPUs (Intel Xeon).", "PBEsol+U single point, 9 runs (spin-polarised): from 11 s to 35 s (both of those: 24 atoms, 8 k-points) on 4 vCPUs (Intel Xeon), summing to 3.4 min.", "PBEsol+U search for the lowest filling of the orbitals, 2 runs (spin-polarised, light settings): 63 s (24 atoms, 8 k-points) and 5.0 min (12 atoms, 3×3×3 k-mesh) on 4 vCPUs (Intel Xeon).", "B3LYP single point (24 atoms, 16 k-points, spin-polarised): 4.0 min on 32 vCPUs (AMD EPYC).", "B3LYP single point (12 atoms, 32 k-points, spin-polarised): 3.5 min on 16 vCPUs (AMD EPYC).", "PBEsol+U single point, 4 runs (12 atoms, 3×3×3 k-mesh, spin-polarised): 24 s to 1.9 min each on 4 vCPUs (Intel Xeon), summing to 4.7 min.", "B3LYP relaxation (24 atoms, 16 k-points, spin-polarised, 7 steps): 3.4 min on 32 vCPUs (AMD EPYC).", "B3LYP relaxation (12 atoms, 32 k-points, spin-polarised, 5 steps): 76 s on 16 vCPUs (AMD EPYC).", "r²SCAN single point with band energies, 2 runs (24 atoms, 72 k-points, spin-polarised): 69 s (bands at 28 k-points) and 2.3 min (bands at 70 k-points) on 16 vCPUs (Intel Xeon).", "B3LYP single point with band energies (24 atoms, 18 k-points, bands at 7 k-points, spin-polarised): 7.0 min on 32 vCPUs (Intel Xeon).", "Together these used 15 vCPU-hours."]}}